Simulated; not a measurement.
{"subject": "A step of wet etching: the Si–N bond of Si(CH₃)(OH)₂–NHSiH₃, attacked in water by F⁻, with 3 further water molecules", "context": "The cluster is a free molecule that stands for one site of SiCN, with no lattice to hold it. The etchant is met in ammonium fluoride and buffered HF. Clusters and etchants are crossed systematically, so this needn't be a workable etch, and one step's rate isn't a film's etch rate.", "cluster_smiles": "C[Si:1](O)(O)[NH:2][SiH3]", "etchant_smiles": "[F-:3]", "numbered_atoms": "1 is the centre, 2 leaves it, and 3 or an atom like it attacks. Protons on N, O, S and halogens are free to move, so the names are of the starting forms.", "total_charge": -1, "method": {"search": "A learned potential (OrbMol-v2), with a correction for the solvent that we fitted to DFT, searched at random for the complexes, intermediates and saddles, with protons passing directly or by way of the other molecules. It kept only paths on which the named etchant breaks the named bond, though a water may bind the centre too, and which leave the cluster's other bonds whole. So an attack by another of the molecules, on another bond or on a capping group may be faster. Most of that search ran on a quicker network that we taught to copy the potential, which then refined the lowest. All structures are closed shells, so no path by way of radicals, or of the solid's own electrons and holes, was searched.", "structures_and_vibrations": "B3LYP-D4 in PySCF, in a C-PCM continuum of water with SMD's radii (but at least 2 Å for metals), then converged the lowest candidates, followed each saddle downhill to both its ends by relaxations in short steps, and gave the vibrations, by differences of its forces. Its basis is def2-SVP on H to F, and def2-TZVP on heavier atoms without the main groups' f functions, with diffuse functions on N, chalcogens and halogens. Every structure, vibration and energy here is from DFT or beyond. ", "energies": "Final energies are single points by PySCF, in the def2-TZVPD basis with density fitting, in SMD's continuum of water at 25 °C, with SMD18's radii for Br and I and at least 2 Å for each metal. Elements past Kr have def2's scalar-relativistic core potentials, and there is no other relativity, no spin–orbit coupling and no counterpoise correction. The second continuum is C-PCM, with 1.2 times the van der Waals radii (1.32 Å for H, and at least 2.4 Å for metals) and no surface tensions. The values in a vacuum are on the same structures. There most ions with two or more negative charges don't bind their last electrons, which only the basis holds in. CCSD(T) is a composite estimate of its basis limit in a vacuum, with ωB97M-V's solvation energy added: Hartree–Fock in quadruple zeta, MP2's correlation extrapolated from triple and quadruple zeta (both by PySCF), and Psi4's DLPNO-CCSD(T) less its local MP2 in triple zeta, with its normal cut-offs, but for a tight one on pairs and looser ones on triples. The bases are jun-cc-pV(n+d)Z for H, B to F and Al to Cl, cc-pwCVnZ for the d block, and aug-cc-pwCVnZ less its highest diffuse shell for the heavier p block, with core potentials from Cu on. The d block's outer cores and the heavier p block's d shells are correlated, and other cores are frozen. On 14 small reactions of ours, the local approximation was 0.014 eV (0.6% of their mean size) from canonical CCSD(T) on average, and at most 0.04 eV (3%), and bound every complex a little too weakly.", "charges_and_bond_orders": "Charges, Wiberg's bond orders (both in intrinsic atomic orbitals) and frontier levels are ωB97M-V's in SMD. Atoms are numbered by their lines in that point's own structure, and angles are in degrees.", "free_energies": "A free energy adds to each method's energy the zero-point and thermal terms of a rigid rotor and harmonic oscillator, with Grimme's free-rotor entropy for soft modes, at 1 mol/L. Each state is the lowest arrangement that was found for it, with no symmetry number or entropy of conformers, so values are for one bond. Changes of conformer and of hydrogen bonds, the moves of protons away from an intermediate's centre or within the reactants' and products' complexes, and a metal's uptake of water are all taken to be fast.", "barriers_and_rates": "The barrier is the largest rise in free energy along the path, from the separate reactants, their complex, or any intermediate that is reached before that rise's top. B3LYP-D4, with estimated thermal terms, judges which minima off the path are so reached. But where such a minimum seemed deep enough to raise the barrier, and its way in lay within about 30 kJ/mol of that top, ωB97M-V at 25 °C settles it for all methods. Every method's barrier is along the path that is lowest by ωB97M-V, which needn't be its own lowest. Rates are Eyring's, with no tunnelling or recrossing. The continuum is that of pure water at 25 °C at every temperature, which is a rough stand-in for a hot or concentrated bath, and its own entropy is counted in the energy. Bringing molecules together costs a gas's entropy here, so a barrier from the separate reactants probably grows too fast with temperature, by roughly 15 kJ/mol in 100 K, and these rates give no reliable activation energy."}, "known_errors": "These calculations missed their check against measurements, in every method. On 31 measured rates of molecules in water, ωB97M-V's barriers are 13 kJ/mol (17%) off on average, which is over a hundredfold in rate. It orders 49 of 53 clearly different pairs of molecules' rates rightly, but its differences are about as far off as the measured ones are large. Against 19 etch rates of Si, Ge and their compounds, each taken as one site's barrier, it's 27 kJ/mol (30%) off, and orders only 16 of 21 clear pairs rightly, so it doesn't predict selectivities. Its 22 activation energies are 30 kJ/mol (51%) too low on average. No molecule tested an oxidation, fluoride's attack on Si, or any bond of Si or Ge but Si–O, and nothing tested HfO₂, ZrO₂, a low-k film or any III–V compound but AlN. For Si–N bonds, ωB97M-V's barriers are 38 kJ/mol (40%) too low on average against six etch rates of silicon nitride, and they wrongly make it faster than silica in dilute HF. In our own tests, three new searches in place of the one, with an earlier and less thorough way of following them up, moved 102 barriers by 4 kJ/mol (6%) on average, 13 of them by over 10, and by at most 26. Converging and vibrating the structures again in a triple-zeta basis on every atom moved 21 smaller cases' barriers by 1.2 kJ/mol (1.4%) on average, and by at most 4. The forces leave out the grid's response. Adding it, on a finer grid, moved 34 structures' free energies by 0.3 kJ/mol on average (0.4% of a typical barrier), and by at most 3.", "separate_reactants": {"about": "The zero of every level is the cluster alone at 1 mol/L, and the etchant together with its waters at 1 mol/L, each in the continuum.", "cluster": {"centre": "Si2", "centre's_charge": 1.8, "centre's_neighbours": [{"atoms": "Si2–N5", "group": "NH(Si), which leaves", "length_ang": 1.716, "bond_order": 0.78, "charge": -1.21, "hydrogen_bonds_accepted": 0}, {"atoms": "Si2–C1", "group": "CH₃", "length_ang": 1.847, "bond_order": 0.8, "charge": -0.94, "angle_from_the_leaving_atom": 115}, {"atoms": "Si2–O3", "group": "OH", "length_ang": 1.658, "bond_order": 0.73, "charge": -0.91, "hydrogen_bonds_accepted": 0, "angle_from_the_leaving_atom": 102}, {"atoms": "Si2–O4", "group": "OH", "length_ang": 1.66, "bond_order": 0.74, "charge": -0.91, "hydrogen_bonds_accepted": 0, "angle_from_the_leaving_atom": 112}], "highest_filled_eV": -9.726, "lowest_empty_eV": 0.77, "imaginary_modes_counted_as_real_per_cm": ["8i"]}, "etchant_with_its_waters": {"molecules": "F⁻ + 3 H₂O", "highest_filled_eV": -11.043, "imaginary_modes_counted_as_real_per_cm": ["44i"]}}, "mechanism": "associative: the centre takes a new group, and the bond breaks afterwards", "lowest_path_found": [{"point": "the reactants' complex", "molecules": "Si₂CH₉NO₂ + F⁻ + 3 H₂O", "free_energy_at_25_C_kJ_per_mol": {"ωB97M-V": 23.8, "PBE0-D3(BJ)": 17.6, "r²SCAN-D4": 12.2, "LC-ωPBE-D3(BJ)": 27.8, "CCSD(T)": 28.1, "ωB97M-V in C-PCM": 18.4}, "energy_without_thermal_terms_by_ωB97M-V_kJ_per_mol": -59.6, "centre": "Si2", "centre's_charge": 1.77, "centre's_neighbours": [{"atoms": "Si2–N5", "group": "NH(Si), which leaves", "length_ang": 1.748, "bond_order": 0.71, "charge": -1.19, "hydrogen_bonds_accepted": 1}, {"atoms": "Si2–C1", "group": "CH₃", "length_ang": 1.849, "bond_order": 0.8, "charge": -0.93, "angle_from_the_leaving_atom": 113}, {"atoms": "Si2–O3", "group": "OH", "length_ang": 1.638, "bond_order": 0.8, "charge": -0.95, "hydrogen_bonds_accepted": 0, "angle_from_the_leaving_atom": 109}, {"atoms": "Si2–O4", "group": "OH", "length_ang": 1.649, "bond_order": 0.76, "charge": -0.94, "hydrogen_bonds_accepted": 0, "angle_from_the_leaving_atom": 106}]}, {"point": "saddle 1", "what": "Between the two ends of its descents, Si2–F7 forms.", "unstable_mode_per_cm": "125i", "that_mode_mostly_changes": ["Si2–F7"], "free_energy_at_25_C_kJ_per_mol": {"ωB97M-V": 53.9, "PBE0-D3(BJ)": 60.0, "r²SCAN-D4": 51.7, "LC-ωPBE-D3(BJ)": 61.8, "CCSD(T)": 59.0, "ωB97M-V in C-PCM": 58.8}, "energy_without_thermal_terms_by_ωB97M-V_kJ_per_mol": -22.1, "centre": "Si2", "centre's_charge": 1.76, "centre's_neighbours": [{"atoms": "Si2–N5", "group": "NH(Si), which leaves", "length_ang": 1.751, "bond_order": 0.72, "charge": -1.17, "hydrogen_bonds_accepted": 1}, {"atoms": "Si2–C1", "group": "CH₃", "length_ang": 1.863, "bond_order": 0.79, "charge": -0.91, "angle_from_the_leaving_atom": 118}, {"atoms": "Si2–O3", "group": "OH", "length_ang": 1.708, "bond_order": 0.64, "charge": -0.94, "hydrogen_bonds_accepted": 0, "angle_from_the_leaving_atom": 98}, {"atoms": "Si2–O4", "group": "OH", "length_ang": 1.673, "bond_order": 0.73, "charge": -0.92, "hydrogen_bonds_accepted": 0, "angle_from_the_leaving_atom": 117}, {"atoms": "Si2–F7", "group": "F", "length_ang": 2.212, "bond_order": 0.2, "charge": -0.67, "hydrogen_bonds_accepted": 2, "angle_from_the_leaving_atom": 82}]}, {"point": "intermediate 1", "what": "an adduct", "molecules": "Si₂CH₉NO₂F⁻ + 3 H₂O", "free_energy_at_25_C_kJ_per_mol": {"ωB97M-V": 48.0, "PBE0-D3(BJ)": 52.8, "r²SCAN-D4": 43.5, "LC-ωPBE-D3(BJ)": 57.4, "CCSD(T)": 50.6, "ωB97M-V in C-PCM": 43.3}, "energy_without_thermal_terms_by_ωB97M-V_kJ_per_mol": -38.1, "centre": "Si2", "centre's_charge": 1.76, "centre's_neighbours": [{"atoms": "Si2–N5", "group": "NH(Si), which leaves", "length_ang": 1.763, "bond_order": 0.71, "charge": -1.16, "hydrogen_bonds_accepted": 1}, {"atoms": "Si2–C1", "group": "CH₃", "length_ang": 1.882, "bond_order": 0.76, "charge": -0.92, "angle_from_the_leaving_atom": 122}, {"atoms": "Si2–O3", "group": "OH", "length_ang": 1.78, "bond_order": 0.55, "charge": -0.91, "hydrogen_bonds_accepted": 1, "angle_from_the_leaving_atom": 90}, {"atoms": "Si2–O4", "group": "OH", "length_ang": 1.709, "bond_order": 0.66, "charge": -0.88, "hydrogen_bonds_accepted": 1, "angle_from_the_leaving_atom": 121}, {"atoms": "Si2–F7", "group": "F", "length_ang": 1.81, "bond_order": 0.4, "charge": -0.67, "hydrogen_bonds_accepted": 0, "angle_from_the_leaving_atom": 86}]}, {"point": "saddle 2", "what": "Between the two ends of its descents, H24 moves from O9 to N5.", "unstable_mode_per_cm": "1012i", "that_mode_mostly_changes": ["O9–H24", "N5–H24"], "free_energy_at_25_C_kJ_per_mol": {"ωB97M-V": 78.2, "PBE0-D3(BJ)": 74.8, "r²SCAN-D4": 64.4, "LC-ωPBE-D3(BJ)": 80.9, "CCSD(T)": 81.9, "ωB97M-V in C-PCM": 75.6}, "energy_without_thermal_terms_by_ωB97M-V_kJ_per_mol": 6.3, "centre": "Si2", "centre's_charge": 1.79, "centre's_neighbours": [{"atoms": "Si2–N5", "group": "NH₂(Si), which leaves", "length_ang": 1.924, "bond_order": 0.48, "charge": -1.05, "hydrogen_bonds_accepted": 0}, {"atoms": "Si2–C1", "group": "CH₃", "length_ang": 1.876, "bond_order": 0.76, "charge": -0.93, "angle_from_the_leaving_atom": 94}, {"atoms": "Si2–O3", "group": "OH", "length_ang": 1.702, "bond_order": 0.66, "charge": -0.88, "hydrogen_bonds_accepted": 1, "angle_from_the_leaving_atom": 86}, {"atoms": "Si2–O4", "group": "OH", "length_ang": 1.69, "bond_order": 0.7, "charge": -0.92, "hydrogen_bonds_accepted": 0, "angle_from_the_leaving_atom": 89}, {"atoms": "Si2–F7", "group": "F", "length_ang": 1.772, "bond_order": 0.46, "charge": -0.67, "hydrogen_bonds_accepted": 0, "angle_from_the_leaving_atom": 173}], "other_changing_bonds": [{"atoms": "N5–H24", "length_ang": 1.26, "bond_order": 0.47}, {"atoms": "O9–H24", "length_ang": 1.265, "bond_order": 0.39}]}, {"point": "intermediate 2", "what": "an adduct", "molecules": "Si₂CH₁₀NO₂F + OH⁻ + 2 H₂O", "free_energy_at_25_C_kJ_per_mol": {"ωB97M-V": 68.8, "PBE0-D3(BJ)": 69.2, "r²SCAN-D4": 58.4, "LC-ωPBE-D3(BJ)": 75.1, "CCSD(T)": 74.2, "ωB97M-V in C-PCM": 65.4}, "energy_without_thermal_terms_by_ωB97M-V_kJ_per_mol": -9.9, "centre": "Si2", "centre's_charge": 1.8, "centre's_neighbours": [{"atoms": "Si2–N5", "group": "NH₂(Si), which leaves", "length_ang": 2.097, "bond_order": 0.34, "charge": -0.96, "hydrogen_bonds_accepted": 0}, {"atoms": "Si2–C1", "group": "CH₃", "length_ang": 1.875, "bond_order": 0.76, "charge": -0.93, "angle_from_the_leaving_atom": 91}, {"atoms": "Si2–O3", "group": "OH", "length_ang": 1.649, "bond_order": 0.78, "charge": -0.96, "hydrogen_bonds_accepted": 0, "angle_from_the_leaving_atom": 90}, {"atoms": "Si2–O4", "group": "OH", "length_ang": 1.689, "bond_order": 0.69, "charge": -0.91, "hydrogen_bonds_accepted": 0, "angle_from_the_leaving_atom": 82}, {"atoms": "Si2–F7", "group": "F", "length_ang": 1.727, "bond_order": 0.49, "charge": -0.66, "hydrogen_bonds_accepted": 0, "angle_from_the_leaving_atom": 173}]}, {"point": "saddle 3", "what": "Between the two ends of its descents, Si2–N5 breaks and H14 moves from O3 to O8.", "unstable_mode_per_cm": "141i", "that_mode_mostly_changes": ["Si2–N5"], "free_energy_at_25_C_kJ_per_mol": {"ωB97M-V": 65.6, "PBE0-D3(BJ)": 67.0, "r²SCAN-D4": 56.3, "LC-ωPBE-D3(BJ)": 74.9, "CCSD(T)": 72.0, "ωB97M-V in C-PCM": 61.9}, "energy_without_thermal_terms_by_ωB97M-V_kJ_per_mol": -5.8, "note": "By ωB97M-V, with the thermal terms, it lies under a neighbouring minimum, and so is no barrier from that side.", "centre": "Si2", "centre's_charge": 1.83, "centre's_neighbours": [{"atoms": "Si2–N5", "group": "NH₂(Si), which leaves", "length_ang": 2.392, "bond_order": 0.21, "charge": -0.98, "hydrogen_bonds_accepted": 0}, {"atoms": "Si2–C1", "group": "CH₃", "length_ang": 1.863, "bond_order": 0.78, "charge": -0.93, "angle_from_the_leaving_atom": 84}, {"atoms": "Si2–O3", "group": "OH", "length_ang": 1.63, "bond_order": 0.81, "charge": -0.97, "hydrogen_bonds_accepted": 0, "angle_from_the_leaving_atom": 87}, {"atoms": "Si2–O4", "group": "OH", "length_ang": 1.674, "bond_order": 0.71, "charge": -0.91, "hydrogen_bonds_accepted": 0, "angle_from_the_leaving_atom": 79}, {"atoms": "Si2–F7", "group": "F", "length_ang": 1.69, "bond_order": 0.53, "charge": -0.64, "hydrogen_bonds_accepted": 0, "angle_from_the_leaving_atom": 173}], "other_changing_bonds": [{"atoms": "O3–H14", "length_ang": 1.033, "bond_order": 0.63}, {"atoms": "O8–H14", "length_ang": 1.515, "bond_order": 0.21}], "other_imaginary_modes_counted_as_real_per_cm": ["21i"]}, {"point": "the products' complex", "molecules": "SiCH₄O₂F⁻ + SiH₅N + 3 H₂O", "free_energy_at_25_C_kJ_per_mol": {"ωB97M-V": 1.4, "PBE0-D3(BJ)": -2.6, "r²SCAN-D4": -9.4, "LC-ωPBE-D3(BJ)": 8.4, "CCSD(T)": -0.1, "ωB97M-V in C-PCM": -0.9}, "energy_without_thermal_terms_by_ωB97M-V_kJ_per_mol": -63.5, "centre": "Si2", "centre's_charge": 1.83, "centre's_neighbours": [{"atoms": "Si2–N5", "group": "NH₂(Si), which leaves", "length_ang": 3.764, "bond_order": 0, "charge": -1.01, "hydrogen_bonds_accepted": 1}, {"atoms": "Si2–C1", "group": "CH₃", "length_ang": 1.852, "bond_order": 0.78, "charge": -0.95}, {"atoms": "Si2–O3", "group": "O", "length_ang": 1.593, "bond_order": 0.93, "charge": -1.04, "hydrogen_bonds_accepted": 3}, {"atoms": "Si2–O4", "group": "OH", "length_ang": 1.648, "bond_order": 0.76, "charge": -0.95, "hydrogen_bonds_accepted": 0}, {"atoms": "Si2–F7", "group": "F", "length_ang": 1.653, "bond_order": 0.57, "charge": -0.62, "hydrogen_bonds_accepted": 0}], "imaginary_modes_counted_as_real_per_cm": ["60i"]}], "barrier": {"at_25_C_kJ_per_mol": {"ωB97M-V": 78.2, "PBE0-D3(BJ)": 74.8, "r²SCAN-D4": 64.4, "LC-ωPBE-D3(BJ)": 80.9, "CCSD(T)": 81.9, "ωB97M-V in C-PCM": 75.6}, "range_over_the_methods_kJ_per_mol": 17.5, "that_range_as_percent_of_ωB97M-V's_barrier": 22, "by_ωB97M-V_it_runs": "from the separate reactants to saddle 2", "its_parts_by_ωB97M-V_kJ_per_mol": {"energy_in_a_vacuum": -62.6, "the_continuum": 68.9, "zero_point_energy": 7.6, "thermal_enthalpy": -7.0, "minus_T_times_entropy": 71.2}, "the_same_rise_by_the_structures'_B3LYP-D4_kJ_per_mol": 91.5}, "rates": [{"celsius": 25, "barrier_by_ωB97M-V_kJ_per_mol": 78.2, "log10_of_the_rate_per_second_with_1_mol_per_L_of_etchant": {"ωB97M-V": -0.9, "PBE0-D3(BJ)": -0.3, "r²SCAN-D4": 1.5, "LC-ωPBE-D3(BJ)": -1.4, "CCSD(T)": -1.6, "ωB97M-V in C-PCM": -0.5}, "log10_of_the_dilute_rate_constant_from_the_separate_reactants_by_ωB97M-V_L_per_mol_s": -0.9}, {"celsius": 80, "barrier_by_ωB97M-V_kJ_per_mol": 90.8, "log10_of_the_rate_per_second_with_1_mol_per_L_of_etchant": {"ωB97M-V": -0.6, "PBE0-D3(BJ)": -0.1, "r²SCAN-D4": 1.5, "LC-ωPBE-D3(BJ)": -1.0, "CCSD(T)": -1.1, "ωB97M-V in C-PCM": -0.2}}], "net_reaction": {"about": "That bond's reaction with the neutral reagent, between separate molecules in the continuum with no explicit water, each at 1 mol/L but for water, which is pure. Against eight measured equilibria, ωB97M-V's net reactions are 28 kJ/mol (109%) too favourable for the four in which HF replaces a borate's OH, and 6 (47%) off on average for the rest. Against the NBS tables (Wagman et al., J. Phys. Chem. Ref. Data 11, Suppl. 2, 1982), ωB97M-V in SMD hydrates a lone HF 14 kJ/mol (43%) too weakly, and a water 4 kJ/mol (16%) too strongly, which by itself makes the side with HF too high.", "smiles": "C[Si](O)(O)N[SiH3] + F >> C[Si](O)(O)F + N[SiH3]", "free_energy_at_25_C_kJ_per_mol": {"ωB97M-V": -77.1, "PBE0-D3(BJ)": -72.8, "r²SCAN-D4": -81.3, "LC-ωPBE-D3(BJ)": -72.3, "CCSD(T)": -75.5, "ωB97M-V in C-PCM": -78.0}, "energy_without_thermal_terms_by_ωB97M-V_kJ_per_mol": -72.3}, "other_saddles_or_held_points": {"about": "These are the structures' own B3LYP-D4 energies, with no thermal terms, above the reactants' complex. None is on the paths above.", "list": [{"between": ["the reactants' complex", "the products' complex"], "is_a_saddle": true, "energy_kJ_per_mol": 93.2, "changing_bonds_ang": ["Si–N 1.94", "Si–F 2.41"]}, {"between": ["the products' complex", "intermediate 1"], "is_a_saddle": true, "energy_kJ_per_mol": 95.6, "changing_bonds_ang": ["Si–N 1.97", "N–H 1.24", "O–H 1.28"]}]}, "starts_in_the_search": 9633, "series": ["Si(OH)₂R–NHSiH₃, in which what changes is the group R on the centre", "Si(CH₃)(OH)₂–NHSiH₃ with each etchant"], "structures_ang": {"the separate cluster": ["C -0.008 -0.549 2.143", "Si 0.574 -0.243 0.418", "O 1.085 1.316 0.178", "O 1.817 -1.319 0.195", "N -0.629 -0.401 -0.797", "Si -1.190 0.758 -1.954", "H 0.818 -0.447 2.865", "H -0.801 0.164 2.418", "H -0.417 -1.569 2.237", "H 1.729 1.692 0.794", "H 2.208 -1.370 -0.691", "H -1.064 -1.321 -0.870", "H -2.268 0.112 -2.743", "H -0.120 1.199 -2.888", "H -1.734 1.979 -1.305"], "the reactants' complex": ["C -2.221 -1.310 1.795", "Si -0.953 -0.620 0.639", "O -0.822 -1.653 -0.625", "O 0.443 -0.428 1.497", "N -1.356 0.972 0.041", "Si -1.197 2.455 0.938", "F 0.838 -1.282 -2.531", "O 0.802 1.286 -1.998", "O 3.057 -1.800 -1.311", "O 2.546 0.548 0.080", "H -3.192 -1.418 1.285", "H -1.920 -2.300 2.173", "H -2.363 -0.640 2.658", "H -0.172 -1.492 -1.377", "H 1.233 -0.054 1.023", "H 2.851 -0.295 -0.332", "H 0.234 2.817 1.085", "H -1.899 3.524 0.188", "H -1.778 2.374 2.306", "H 0.034 1.284 -1.387", "H 0.841 0.341 -2.306", "H 2.198 -1.663 -1.809", "H 2.914 -2.592 -0.773", "H 2.023 0.968 -0.642", "H -2.140 0.979 -0.617"], "saddle 1": ["C -1.064 -1.487 1.781", "Si -0.782 -0.853 0.052", "O -2.403 -0.694 -0.460", "O -0.297 -1.928 -1.135", "N -0.294 0.815 -0.157", "Si -1.406 2.148 -0.099", "F 1.352 -1.084 0.587", "O 2.092 0.407 2.605", "O 2.993 -0.398 -1.396", "O 0.880 0.949 -2.790", "H -0.691 -2.519 1.883", "H -0.531 -0.870 2.519", "H -2.136 -1.483 2.033", "H -2.530 -0.549 -1.409", "H 0.643 -2.147 -1.051", "H 0.629 1.027 0.224", "H -0.599 3.393 -0.010", "H -2.328 2.114 1.067", "H -2.235 2.216 -1.327", "H 1.801 -0.175 1.853", "H 1.304 0.492 3.162", "H 2.367 0.067 -1.989", "H 2.424 -0.663 -0.633", "H 0.416 0.332 -3.378", "H 0.393 0.888 -1.932"], "intermediate 1": ["C 2.304 0.235 1.724", "Si 0.912 -0.141 0.515", "O -0.428 0.024 1.675", "O 0.541 -1.794 0.287", "N 0.177 1.109 -0.489", "Si 1.040 2.005 -1.691", "F 2.122 -0.307 -0.822", "O -1.606 -0.435 -2.268", "O -3.021 -0.238 1.120", "O -2.070 -2.462 -0.308", "H 2.682 1.255 1.539", "H 3.155 -0.451 1.581", "H 1.990 0.185 2.778", "H -0.303 -0.509 2.473", "H 1.125 -2.206 -0.367", "H -0.583 1.620 -0.043", "H 1.210 1.270 -2.969", "H 0.218 3.212 -1.994", "H 2.378 2.492 -1.261", "H -1.847 -1.209 -1.715", "H -1.007 0.080 -1.680", "H -2.051 -0.082 1.312", "H -3.254 0.427 0.455", "H -1.128 -2.298 -0.059", "H -2.557 -1.782 0.208"], "saddle 2": ["C 1.066 2.088 -0.581", "Si 1.540 0.286 -0.806", "O 1.852 -0.706 0.541", "O 1.639 -0.323 -2.380", "N -0.272 -0.353 -0.707", "Si -0.553 -2.077 -0.477", "F 3.270 0.668 -0.855", "O 0.396 0.119 2.828", "O -1.587 0.785 1.122", "O -3.908 -0.501 0.984", "H 0.076 2.313 -1.007", "H 1.806 2.764 -1.035", "H 1.018 2.322 0.495", "H 2.791 -0.722 0.778", "H 2.513 -0.183 -2.773", "H -0.748 -0.044 -1.560", "H 0.491 -2.923 -1.104", "H -0.624 -2.382 0.969", "H -1.859 -2.427 -1.095", "H -3.045 0.010 1.022", "H 0.990 -0.223 2.128", "H -0.386 0.428 2.296", "H -3.917 -0.901 0.102", "H -0.907 0.250 0.199", "H -1.642 1.730 0.917"], "intermediate 2": ["C -2.005 0.598 1.338", "Si -1.428 -0.664 0.078", "O -1.221 -0.197 -1.489", "O -0.931 -2.202 0.570", "N 0.574 -0.205 0.497", "Si 1.214 -0.773 2.057", "F -3.027 -1.241 -0.229", "O 0.874 1.059 -2.382", "O 0.911 2.694 -0.376", "O 2.274 -1.064 -1.897", "H -2.891 1.123 0.947", "H -2.315 0.089 2.266", "H -1.251 1.354 1.605", "H -0.396 0.294 -1.822", "H -1.654 -2.846 0.565", "H 1.143 -0.616 -0.262", "H 0.142 -0.775 3.072", "H 2.290 0.149 2.500", "H 1.776 -2.127 1.875", "H 0.688 0.815 0.387", "H 0.759 1.387 -3.284", "H 0.885 2.129 -1.224", "H 0.023 3.069 -0.294", "H 1.754 -0.239 -2.191", "H 1.815 -1.811 -2.307"], "saddle 3": ["C -2.041 0.666 1.156", "Si -1.654 -0.764 0.028", "O -1.269 -0.463 -1.528", "O -1.137 -2.212 0.692", "N 0.623 -0.253 0.552", "Si 1.211 -0.853 2.093", "F -3.230 -1.301 -0.267", "O 0.692 0.941 -2.348", "O 0.896 2.746 -0.487", "O 2.308 -1.067 -2.009", "H -3.117 0.896 1.140", "H -1.757 0.439 2.195", "H -1.489 1.568 0.851", "H -0.468 0.112 -1.836", "H -1.836 -2.882 0.733", "H 1.151 -0.661 -0.229", "H 0.157 -0.742 3.127", "H 2.386 -0.069 2.563", "H 1.625 -2.264 1.930", "H 0.710 0.764 0.444", "H 0.535 1.245 -3.253", "H 0.798 2.090 -1.258", "H -0.008 3.024 -0.278", "H 1.729 -0.256 -2.210", "H 3.183 -0.707 -1.802"], "the products' complex": ["C 2.593 -0.193 -1.936", "Si 1.422 -0.713 -0.599", "O -0.115 -0.772 -1.012", "O 1.722 0.210 0.733", "N -0.305 0.164 2.627", "Si -0.929 1.762 2.914", "F 1.895 -2.239 -0.174", "O -0.848 -1.851 -3.321", "O -1.356 1.547 -1.446", "O -1.960 -1.551 0.715", "H 3.638 -0.209 -1.585", "H 2.361 0.830 -2.274", "H 2.512 -0.865 -2.805", "H -0.553 -1.437 -2.456", "H -1.379 1.991 -0.586", "H -0.937 -0.471 2.120", "H -1.311 2.336 1.601", "H -2.121 1.816 3.805", "H 0.146 2.576 3.531", "H 1.016 0.213 1.443", "H 0.063 -0.326 3.445", "H -0.876 0.687 -1.270", "H -0.644 -1.184 -3.992", "H -1.272 -1.263 0.043", "H -2.760 -1.059 0.479"]}, "run_times": ["search by a learned potential (OrbMol-v2) plus a model of solvation (25 atoms): 746 s on 32 vCPUs (AMD EPYC).", "convergence of saddles, with the descents to their ends, by B3LYP-D4 in C-PCM water, in PySCF, 7 runs (25 atoms): 535 to 1,076 s each on 8 vCPUs (AMD EPYC).", "relaxation of the lowest candidates by B3LYP-D4 in C-PCM water, in PySCF, 4 runs (25 atoms): 254 to 375 s each on 8 vCPUs (AMD EPYC, Intel Xeon).", "vibrations by B3LYP-D4 in C-PCM water, in PySCF, 8 runs (15 to 25 atoms): 146 to 834 s each on 16 vCPUs (AMD EPYC, Intel Xeon).", "search by a learned potential (OrbMol-v2) plus a model of solvation, 2 runs (10 to 15 atoms): 170 to 196 s each on 16 vCPUs (AMD EPYC, Intel Xeon).", "relaxation of the lowest candidates by B3LYP-D4 in C-PCM water, in PySCF, 5 runs (2 to 15 atoms): 12 to 168 s each on 4 vCPUs (AMD EPYC, Intel Xeon).", "vibrations by B3LYP-D4 in C-PCM water, in PySCF, 4 runs (2 to 10 atoms): 7 to 127 s each on 4 vCPUs (AMD EPYC, Intel Xeon).", "search by a learned potential (OrbMol-v2) plus a model of solvation, 3 runs (2 to 10 atoms): 11 to 195 s each on 4 vCPUs (AMD EPYC).", "def2-TZVPD single points in PySCF, in four functionals in SMD water, and in ωB97M-V also in C-PCM and a vacuum, 12 runs (2 to 25 atoms): 11 to 913 s each on 4 vCPUs (AMD EPYC, Intel Xeon)."]}